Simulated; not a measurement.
{"series": "Responses to fields and strains: Hf0.5Zr0.5O2 with n Ca on cation sites and n anion vacancies, in a cell of 32 formula units, as a (111) film at 0% strain", "what_changes": "the number n", "about": "These values are gathered from the members' own records, and the series may have further members that aren't given here. A pair of members is compared in the methods that have both. The methods disagree on it if two put it in opposite orders, each by more than any stated margin, and it's otherwise too close to tell if one is within that margin. Signs are counted likewise. A percentage is null where the mean size is within the margin. Agreement between methods doesn't show that they're right.", "quantities": [{"quantity": "the polar phase's static permittivity normal to the film", "methods_and_checks": ["DFT, for one domain at 0 K, from structures that the learned potential PET-MAD proposed. Each functional has its own relaxations. Against measurements, the static permittivity of stress-free cells in r²SCAN+rVV10 had errors of −31 to +145% (8 values) in HfO2 and its alloys and −11 to +27% (6 values) in ZrO2 and its alloys."], "members": [{"member": "n = 0 (Hf16Zr16O64)", "r²SCAN+rVV10": 23.0, "r²SCAN": 23.7, "PBEsol": 24.3, "LDA": 22.8}, {"member": "n = 1 (Zr16Hf15CaO63)", "r²SCAN+rVV10": 23.4, "r²SCAN": 24.1, "PBEsol": 24.7, "LDA": 23.3}, {"member": "n = 2 (Hf15Zr15Ca2O62)", "r²SCAN+rVV10": 23.3, "r²SCAN": 23.9, "PBEsol": 24.5, "LDA": 23.5}], "agreement": {"margin": 0.2, "all methods": {"on_each_member's_sign": {"agree": 3, "disagree": 0}, "on_each_pair's_order": {"agree": 1, "disagree": 0, "too_close_to_tell": 2}}, "r²SCAN against r²SCAN+rVV10": {"on_each_member's_sign": {"agree": 3, "disagree": 0}, "on_each_pair's_order": {"agree": 1, "disagree": 0, "too_close_to_tell": 2}, "mean_difference": 0.667, "mean_absolute_difference_as_percent_of_the_mean_size": 2.9, "mean_absolute_difference_in_changes_between_members_as_percent_of_their_mean_size": 25.0}, "PBEsol against r²SCAN+rVV10": {"on_each_member's_sign": {"agree": 3, "disagree": 0}, "on_each_pair's_order": {"agree": 1, "disagree": 0, "too_close_to_tell": 2}, "mean_difference": 1.27, "mean_absolute_difference_as_percent_of_the_mean_size": 5.5, "mean_absolute_difference_in_changes_between_members_as_percent_of_their_mean_size": 25.0}, "LDA against r²SCAN+rVV10": {"on_each_member's_sign": {"agree": 3, "disagree": 0}, "on_each_pair's_order": {"agree": 2, "disagree": 0, "too_close_to_tell": 1}, "mean_difference": -0.0333, "mean_absolute_difference_as_percent_of_the_mean_size": 0.7, "mean_absolute_difference_in_changes_between_members_as_percent_of_their_mean_size": 100.0}}}, {"quantity": "the polar phase's e33, in C/m²", "methods_and_checks": ["DFT, for one domain at 0 K, from structures that the learned potential PET-MAD proposed. Each functional has its own relaxations. Signs are for an axis along the polarisation, as counted from the fluorite structure. This quantity wasn't checked against measurements in HfO2 or ZrO2."], "members": [{"member": "n = 0 (Hf16Zr16O64)", "r²SCAN+rVV10": -1.51, "r²SCAN": -1.37, "PBEsol": -1.44, "LDA": -1.61}, {"member": "n = 1 (Zr16Hf15CaO63)", "r²SCAN+rVV10": -1.37, "r²SCAN": -1.2, "PBEsol": -1.28, "LDA": -1.48}, {"member": "n = 2 (Hf15Zr15Ca2O62)", "r²SCAN": -0.97, "PBEsol": -1.05, "LDA": -1.24}]}, {"quantity": "the polar phase's d33 with its plane clamped, in pm/V", "methods_and_checks": ["DFT, for one domain at 0 K, from structures that the learned potential PET-MAD proposed. Each functional has its own relaxations. Signs are for an axis along the polarisation, as counted from the fluorite structure. This quantity wasn't checked against measurements in HfO2 or ZrO2."], "members": [{"member": "n = 0 (Hf16Zr16O64)", "r²SCAN+rVV10": -2.18, "r²SCAN": -2.38, "PBEsol": -2.06, "LDA": -1.77}, {"member": "n = 1 (Zr16Hf15CaO63)", "r²SCAN+rVV10": -2.13, "r²SCAN": -2.35, "PBEsol": -2.02, "LDA": -1.63}, {"member": "n = 2 (Hf15Zr15Ca2O62)", "r²SCAN": -1.88, "PBEsol": -1.62, "LDA": -1.04}]}, {"quantity": "the tetragonal phase's static permittivity normal to the film, with its fourfold axis at about 55° to the film's normal", "methods_and_checks": ["DFT, for one domain at 0 K, from structures that the learned potential PET-MAD proposed. Each functional has its own relaxations. Against measurements, the static permittivity of stress-free cells in r²SCAN+rVV10 had errors of −31 to +145% (8 values) in HfO2 and its alloys and −11 to +27% (6 values) in ZrO2 and its alloys."], "members": [{"member": "n = 0 (Hf16Zr16O64)", "r²SCAN+rVV10": 66.4, "r²SCAN": 85.7, "PBEsol": 68.5, "LDA": 48.3}, {"member": "n = 1 (Zr16Hf15CaO63)", "r²SCAN+rVV10": 69.3, "r²SCAN": 95.1, "PBEsol": 77.6, "LDA": 46.5}, {"member": "n = 2 (Hf15Zr15Ca2O62)", "note": "In every method the tetragonal cell has distorted with the cell's own period, and only 44 to 53% of the Hf and Zr that could have eight bonds keep them. That can halve its permittivity.", "r²SCAN+rVV10": 31.4, "r²SCAN": 33.0, "PBEsol": 31.9, "LDA": 29.2}], "agreement": {"margin": 0.5, "all methods": {"on_each_member's_sign": {"agree": 3, "disagree": 0}, "on_each_pair's_order": {"agree": 2, "disagree": 1}}, "r²SCAN against r²SCAN+rVV10": {"on_each_member's_sign": {"agree": 3, "disagree": 0}, "on_each_pair's_order": {"agree": 3, "disagree": 0}, "mean_difference": 15.6, "mean_absolute_difference_as_percent_of_the_mean_size": 27.9, "mean_absolute_difference_in_changes_between_members_as_percent_of_their_mean_size": 63.9}, "PBEsol against r²SCAN+rVV10": {"on_each_member's_sign": {"agree": 3, "disagree": 0}, "on_each_pair's_order": {"agree": 3, "disagree": 0}, "mean_difference": 3.63, "mean_absolute_difference_as_percent_of_the_mean_size": 6.5, "mean_absolute_difference_in_changes_between_members_as_percent_of_their_mean_size": 20.6}, "LDA against r²SCAN+rVV10": {"on_each_member's_sign": {"agree": 3, "disagree": 0}, "on_each_pair's_order": {"agree": 2, "disagree": 1}, "mean_difference": -14.4, "mean_absolute_difference_as_percent_of_the_mean_size": 25.8, "mean_absolute_difference_in_changes_between_members_as_percent_of_their_mean_size": 54.4}}}, {"quantity": "the monoclinic phase's static permittivity normal to the film, with its long axis (when stress-free) at about 55° to the film's normal, its twofold axis at about 55° to the film's normal and the normal within its acute angle", "methods_and_checks": ["DFT, for one domain at 0 K, from structures that the learned potential PET-MAD proposed. Each functional has its own relaxations. Against measurements, the static permittivity of stress-free cells in r²SCAN+rVV10 had errors of −31 to +145% (8 values) in HfO2 and its alloys and −11 to +27% (6 values) in ZrO2 and its alloys."], "members": [{"member": "n = 0 (Hf16Zr16O64)", "note": "In every method the monoclinic cell lies 27 to 32% of the way from the pure phase to the tetragonal phase, so its permittivity can be far from an undistorted one's.", "r²SCAN+rVV10": 21.6, "r²SCAN": 22.0, "PBEsol": 22.1, "LDA": 21.0}, {"member": "n = 1 (Zr16Hf15CaO63)", "note": "In every method the monoclinic cell lies 32 to 38% of the way from the pure phase to the tetragonal phase, so its permittivity can be far from an undistorted one's.", "r²SCAN+rVV10": 23.3, "r²SCAN": 22.2, "PBEsol": 22.7}, {"member": "n = 2 (Hf15Zr15Ca2O62)", "note": "In every method the monoclinic cell lies 30 to 33% of the way from the pure phase to the polar phase, so its permittivity can be far from an undistorted one's.", "r²SCAN+rVV10": 21.0, "r²SCAN": 20.8, "PBEsol": 21.8}], "agreement": {"margin": 0.2, "all methods": {"on_each_member's_sign": {"agree": 3, "disagree": 0}, "on_each_pair's_order": {"agree": 2, "disagree": 0, "too_close_to_tell": 1}}, "r²SCAN against r²SCAN+rVV10": {"on_each_member's_sign": {"agree": 3, "disagree": 0}, "on_each_pair's_order": {"agree": 2, "disagree": 0, "too_close_to_tell": 1}, "mean_difference": -0.3, "mean_absolute_difference_as_percent_of_the_mean_size": 2.6, "mean_absolute_difference_in_changes_between_members_as_percent_of_their_mean_size": 65.2}, "PBEsol against r²SCAN+rVV10": {"on_each_member's_sign": {"agree": 3, "disagree": 0}, "on_each_pair's_order": {"agree": 3, "disagree": 0}, "mean_difference": 0.233, "mean_absolute_difference_as_percent_of_the_mean_size": 2.9, "mean_absolute_difference_in_changes_between_members_as_percent_of_their_mean_size": 60.9}}}]}